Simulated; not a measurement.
{"molecule": "CoClBr2", "what": "How dibromochlorocobalt ionises, takes up an electron and breaks into ions, in the gas", "formula": "Br2ClCo", "about": "Each species is calculated as one molecule in vacuum, in its lowest form found. Molecules are chosen to fill series, and some have never been made.", "series": ["The ions of MClBr2, in the gas", "The ions of CoClX2, in the gas", "The ions of CoCl₃₋ₙBrₙ, in the gas", "The ions of CoClBrₙ, in the gas", "Ions by the loss of Cl from MClBr2, in the gas", "Ions by the loss of Cl from CoClX2, in the gas", "Ions by the loss of Cl from CoCl₃₋ₙBrₙ, in the gas", "Ions by the loss of Cl from CoClBrₙ, in the gas", "Ions by the loss of Br from MClBr2, in the gas", "Ions by the loss of X from CoClX2, in the gas", "Ions by the loss of Br from CoCl₃₋ₙBrₙ, in the gas"], "method": {"program": "PySCF 2.15.1, with density fitting. Our own code converges most of its orbitals, by direct minimisation, moves the atoms, and does some of its sums in a faster order.", "structures": "Relaxed in ωB97X-D3(BJ) and def2-TZVP (def2-SVP on C and H past 12 atoms), with core potentials beyond Kr, and with diffuse s and p functions for an anion. Differences of its forces gave the harmonic vibrations. Hirshfeld's charges and spins rest on spherical, spin-restricted Hartree–Fock atoms in their ground configurations, with fractional fillings.", "search": "A neutral's shapes, conformers and spins were searched with the learned potential OrbMol-v2, and then with DFT. Each ion was relaxed in its likely spins, first in def2-SVP, from the neutral's structure, from forms that the potential proposed and, with up to 8 atoms, from stretched and bent ones. It's the lowest form that any start reached, even if its bonds changed. Other isomers weren't searched for, and may lie lower. For CoClBr2, a low form with other bonds that the search had passed over was then tried in ωB97M-V. Whatever its spin, such a further form is given only if, with the shared terms, it's over 0.05 eV below the first in ωB97M-V, and below it in another functional too.", "energies": "Differences of single points on those structures, with all electrons and scalar relativity (X2C), in x2c-TZVPPall with diffuse s, p and d functions (on H, x2c-TZVPall with a diffuse s). Each electronic state is the lowest found in ωB97X-D3(BJ), and the other methods start from it. Open shells are unrestricted, and so is a singlet where that was found to lower it. The main method is ωB97M-V, whose VV10 term is added after convergence, and B2GP-PLYP is a double hybrid. Each species has the spin that is lowest in ωB97M-V, unless all three other functionals put another lower. PBE0, and r²SCAN more so, tend to spread a hole or an extra electron too widely, which makes such ions too stable. An anion counts only if it holds its electron, in ωB97M-V and at its own structure, since the energy of one that doesn't depends on the basis.", "CCSD(T)": "On BHandHLYP's determinant of the same state, in x2c-QZVPPall with diffuse s to f functions (on H, x2c-TZVPPall with diffuse s and p). The empty orbitals are cut to the natural ones with fillings over about 10⁻⁴, and MP2 adds the rest. The valence is correlated, with the outer core of groups 1 to 12 and the filled d shell of groups 13 and 14. It isn't extrapolated to a complete basis.", "shared_terms": "Every method's value includes the same spin–orbit shift, from two-component X2C with Boettger's screening, in a split-valence basis, with 30% exact and 70% non-collinear Slater exchange, whose spin part is scaled where a transition metal's spin would otherwise change. In tests that scaling itself lowered a state by up to 0.14 eV (2% of an ionisation energy), and which states had it isn't recorded. The shift can also miss much of a degenerate level's lowering, which matters most in small radicals of heavy metals. Adiabatic values and thresholds are for 0 K, with the same unscaled zero-point energies. Vertical ones have none. An affinity is positive where the anion lies below the neutral.", "neutrals_whose_search_was_refined_in_PBE0-D3(BJ)_in_dft": ["CoBr2"]}, "checks_against_measurements": ["On 24 measured vertical ionisation energies of transition metals' compounds (d⁰ and d¹⁰ halides and oxides, metallocenes and two carbonyls), ωB97M-V is off by a mean of 0.22 eV (2.3%), which passes the limit of 5% that was set beforehand, as do its trends. It had no case like this one, so this counts as unchecked.", "On 23 measured adiabatic ionisation energies of transition metals' compounds (small oxides, carbonyls, Cp compounds and three monofluorides), ωB97M-V is off by a mean of 0.22 eV (2.9%), which passes the limit of 5% that was set beforehand, as do its trends. It had no case like this one, so this counts as unchecked.", "On 36 measured adiabatic electron affinities of transition metals' compounds (mostly oxides and carbonyls, with only two halides), ωB97M-V is off by a mean of 0.20 eV (9.8%), which passes the limit of 12% that was set beforehand, as do its trends. It had no case like this one, so this counts as unchecked.", "On 14 measured vertical detachment energies (two thirds of them of metal halides' closed-shell anions), ωB97M-V is off by a mean of 0.13 eV (2.7%), but that is too few to judge. It gave no value for 1 more. Its mean signed error is -2.0%, and its largest is 0.22 eV. Its differences between related molecules are 17% off, and 5 of the 5 that are clearly not zero have the right sign. The other methods' mean errors are PBE0-D3(BJ) 11.1% on 14, r²SCAN-D4 15.0% on 14, B2GP-PLYP-D3(BJ) 5.4% on 14, CCSD(T) 1.2% on 14.", "On 16 measured thresholds of dissociative ionisation (of halomethanes, three hydrides and three carbonyls), ωB97M-V is off by a mean of 0.25 eV (2.1%), which passes the limit of 3% that was set beforehand, as do its trends. It had no case like this one, so this counts as unchecked.", "Vertical affinities and the other thresholds have no check of their own."], "check_of_the_search": "120 of these molecules, of up to 25 atoms, were drawn at random and calculated again from other starts, with twice the search. Of 63 main-group ones, 59 kept their ionisation energies and adiabatic affinity within 0.05 eV (about 0.5% of an ionisation energy), and in 1 a value changed by over 0.2 eV or only one search found the ion. Of 57 with a transition metal, 54 kept their ionisation energies and adiabatic affinity within 0.05 eV (about 0.5% of an ionisation energy), and in none a value changed by over 0.2 eV or only one search found the ion.", "check_in_a_second_code": "Psi4 1.11 repeated ωB97M-V's single points for 56 small molecules drawn at random, from its own first guess and with no search for the electronic state. Of 99 adiabatic ionisation energies and affinities, 88 agree within 0.02 eV (about 0.2% of an ionisation energy, or 1% of an affinity), and 9 differ by over 0.1 eV. In 8 of those Psi4's total energies are the higher, as they would be if it stopped in a higher state. The median difference is 0.3 meV. ", "doubts": ["Some of these results are doubtful; see the notes after them."], "ionisation": {"vertical_ionisation_energy": {"eV": {"ωB97M-V": 10.5, "PBE0-D3(BJ)": 10.38, "r²SCAN-D4": 10.34, "B2GP-PLYP-D3(BJ)": 10.71, "CCSD(T)": 10.62}, "agreement": "They agree on its sign, and span 0.37 eV (4% of ωB97M-V's).", "of_which_eV": {"spin–orbit": -0.05}}, "adiabatic_ionisation_energy": {"the_ion_is": "rearranged", "eV": {"ωB97M-V": 9.59, "PBE0-D3(BJ)": 9.89, "r²SCAN-D4": 10.52, "B2GP-PLYP-D3(BJ)": 9.83, "CCSD(T)": 9.95}, "agreement": "They agree on its sign, and span 0.93 eV (10% of ωB97M-V's).", "of_which_eV": {"zero-point": -0.01, "spin–orbit": -0.01}}, "the_ion's_relaxation_from_the_neutral's_structure_in_ωB97M-V_eV": -0.94, "the_orbital_that_is_emptied_in_ωB97M-V": {"percent_on": {"Br 4p": 85, "Cl 3p": 14}, "rms_radius_Å": 2.4, "without_that_electron_it_is_a": "sextet"}, "notes": ["CoClBr2⁺ has 1 new Br–Br contact at a bonding distance (2.30 Å).", "A spectrum is unlikely to show the adiabatic value, since that form is so unlike the neutral, and a barrier may lie between them.", "In the search's def2-SVP, the lowest form with the neutral's bonds is a sextet 0.8 eV higher, which may not be a minimum."]}, "attachment": {"vertical_electron_affinity": {"eV": {"ωB97M-V": 4.29, "PBE0-D3(BJ)": 4.0, "r²SCAN-D4": 3.52, "B2GP-PLYP-D3(BJ)": 4.13, "CCSD(T)": 4.13}, "agreement": "They agree on its sign, and span 0.77 eV (18% of ωB97M-V's).", "of_which_eV": {"spin–orbit": 0.0}}, "adiabatic_electron_affinity": {"eV": {"ωB97M-V": 4.65, "PBE0-D3(BJ)": 4.3, "r²SCAN-D4": 3.74, "B2GP-PLYP-D3(BJ)": 4.48, "CCSD(T)": 4.41}, "agreement": "They agree on its sign, and span 0.91 eV (20% of ωB97M-V's).", "of_which_eV": {"zero-point": 0.02, "spin–orbit": 0.0}}, "anion's_vertical_detachment_energy": {"eV": {"ωB97M-V": 5.02, "PBE0-D3(BJ)": 4.64, "r²SCAN-D4": 4.06, "B2GP-PLYP-D3(BJ)": 4.89, "CCSD(T)": 4.83}, "agreement": "They agree on its sign, and span 0.96 eV (19% of ωB97M-V's).", "of_which_eV": {"spin–orbit": -0.01}}, "the_ion's_relaxation_from_the_neutral's_structure_in_ωB97M-V_eV": -0.35, "the_extra_electron's_orbital_in_the_relaxed_anion_in_ωB97M-V": {"percent_on": {"Co 3d": 86, "Br 4p": 12}, "rms_radius_Å": 1.2, "without_that_electron_it_is_a": "quintet"}}, "breaking": {"a_threshold_is": "The least energy that an electron has to bring, for two parts at rest in their lowest forms. An ion can appear later than that, since no barrier or rate of breaking is calculated, and attachment happens only at the molecule's resonances, which aren't calculated either. A negative threshold means that the step gives out energy. To break a bond into neutrals or an ion pair, an electron usually has to excite the molecule first, which can take several eV more than the energy given. Only the breaks that are listed were calculated, and another, such as one within a ligand or the loss of H2 or HX, may need less.", "breaks": [{"parts": [{"species": "CoBr2", "name": "cobalt dibromide", "spins": {"CoBr2": "quartet", "CoBr2⁺": "quintet", "CoBr2⁻": "triplet"}, "in_ωB97M-V_eV": {"adiabatic ionisation energy": 10.45, "adiabatic electron affinity": 2.67}}, {"species": "Cl", "name": "chlorine atom", "spins": {"Cl": "doublet", "Cl⁺": "triplet", "Cl⁻": "singlet"}, "in_ωB97M-V_eV": {"adiabatic ionisation energy": 12.99, "adiabatic electron affinity": 3.59}}], "thresholds": [{"bond dissociation energy at 0 K": "CoClBr2 → CoBr2 + Cl", "eV": {"ωB97M-V": 1.65, "PBE0-D3(BJ)": 2.0, "r²SCAN-D4": 2.6, "B2GP-PLYP-D3(BJ)": 1.78, "CCSD(T)": 1.9}, "agreement": "They agree on its sign, and span 0.95 eV (58% of ωB97M-V's).", "of_which_eV": {"zero-point": -0.04, "spin–orbit": -0.04}}, {"dissociative ionisation": "e⁻ + CoClBr2 → CoBr2⁺ + Cl + 2 e⁻", "eV": {"ωB97M-V": 12.1, "PBE0-D3(BJ)": 11.96, "r²SCAN-D4": 12.13, "B2GP-PLYP-D3(BJ)": 11.83, "CCSD(T)": 12.07}, "agreement": "They agree on its sign, and span 0.30 eV (2% of ωB97M-V's).", "of_which_eV": {"zero-point": -0.04, "spin–orbit": -0.06}, "dissociation_energy_of_CoClBr2⁺_into_these_in_ωB97M-V_eV": 2.51}, {"dissociative ionisation": "e⁻ + CoClBr2 → CoBr2 + Cl⁺ + 2 e⁻", "eV": {"ωB97M-V": 14.64, "PBE0-D3(BJ)": 14.97, "r²SCAN-D4": 15.63, "B2GP-PLYP-D3(BJ)": 14.67, "CCSD(T)": 14.8}, "agreement": "They agree on its sign, and span 0.99 eV (7% of ωB97M-V's).", "of_which_eV": {"zero-point": -0.04, "spin–orbit": -0.01}, "dissociation_energy_of_CoClBr2⁺_into_these_in_ωB97M-V_eV": 5.05}, {"dissociative attachment": "e⁻ + CoClBr2 → CoBr2⁻ + Cl", "eV": {"ωB97M-V": -1.02, "PBE0-D3(BJ)": -0.54, "r²SCAN-D4": 0.0, "B2GP-PLYP-D3(BJ)": -1.12, "CCSD(T)": -0.72}, "agreement": "They leave its sign open, as one is within 0.05 eV of zero, and span 1.12 eV (110% of ωB97M-V's).", "of_which_eV": {"zero-point": -0.04, "spin–orbit": -0.04}, "dissociation_energy_of_CoClBr2⁻_into_these_in_ωB97M-V_eV": 3.63}, {"dissociative attachment": "e⁻ + CoClBr2 → CoBr2 + Cl⁻", "eV": {"ωB97M-V": -1.94, "PBE0-D3(BJ)": -1.52, "r²SCAN-D4": -0.97, "B2GP-PLYP-D3(BJ)": -1.73, "CCSD(T)": -1.63}, "agreement": "They agree on its sign, and span 0.97 eV (50% of ωB97M-V's).", "of_which_eV": {"zero-point": -0.04, "spin–orbit": 0.0}, "dissociation_energy_of_CoClBr2⁻_into_these_in_ωB97M-V_eV": 2.72}, {"ion pair": "e⁻ + CoClBr2 → CoBr2⁺ + Cl⁻ + e⁻", "eV": {"ωB97M-V": 8.52, "PBE0-D3(BJ)": 8.44, "r²SCAN-D4": 8.56, "B2GP-PLYP-D3(BJ)": 8.32, "CCSD(T)": 8.55}, "agreement": "They agree on its sign, and span 0.24 eV (3% of ωB97M-V's).", "of_which_eV": {"zero-point": -0.04, "spin–orbit": -0.02}}]}, {"parts": [{"species": "CoClBr", "name": "bromochlorocobalt", "spins": {"CoClBr": "quartet", "CoClBr⁺": "quintet", "CoClBr⁻": "triplet"}, "in_ωB97M-V_eV": {"adiabatic ionisation energy": 10.61, "adiabatic electron affinity": 2.6}}, {"species": "Br", "name": "bromine atom", "spins": {"Br": "doublet", "Br⁺": "triplet", "Br⁻": "singlet"}, "in_ωB97M-V_eV": {"adiabatic ionisation energy": 11.71, "adiabatic electron affinity": 3.23}}], "thresholds": [{"bond dissociation energy at 0 K": "CoClBr2 → CoClBr + Br", "eV": {"ωB97M-V": 1.0, "PBE0-D3(BJ)": 1.45, "r²SCAN-D4": 2.06, "B2GP-PLYP-D3(BJ)": 1.23, "CCSD(T)": 1.32}, "agreement": "They agree on its sign, and span 1.06 eV (106% of ωB97M-V's).", "of_which_eV": {"zero-point": -0.03, "spin–orbit": -0.15}}, {"dissociative ionisation": "e⁻ + CoClBr2 → CoClBr⁺ + Br + 2 e⁻", "eV": {"ωB97M-V": 11.61, "PBE0-D3(BJ)": 11.62, "r²SCAN-D4": 11.79, "B2GP-PLYP-D3(BJ)": 11.94, "CCSD(T)": 11.84}, "agreement": "They agree on its sign, and span 0.33 eV (3% of ωB97M-V's).", "of_which_eV": {"zero-point": -0.03, "spin–orbit": -0.16}, "dissociation_energy_of_CoClBr2⁺_into_these_in_ωB97M-V_eV": 2.02}, {"dissociative ionisation": "e⁻ + CoClBr2 → CoClBr + Br⁺ + 2 e⁻", "eV": {"ωB97M-V": 12.71, "PBE0-D3(BJ)": 13.2, "r²SCAN-D4": 13.88, "B2GP-PLYP-D3(BJ)": 12.9, "CCSD(T)": 12.99}, "agreement": "They agree on its sign, and span 1.17 eV (9% of ωB97M-V's).", "of_which_eV": {"zero-point": -0.03, "spin–orbit": -0.2}, "dissociation_energy_of_CoClBr2⁺_into_these_in_ωB97M-V_eV": 3.12}, {"dissociative attachment": "e⁻ + CoClBr2 → CoClBr⁻ + Br", "eV": {"ωB97M-V": -1.6, "PBE0-D3(BJ)": -1.03, "r²SCAN-D4": -0.5, "B2GP-PLYP-D3(BJ)": -1.58, "CCSD(T)": -1.24}, "agreement": "They agree on its sign, and span 1.10 eV (69% of ωB97M-V's).", "of_which_eV": {"zero-point": -0.04, "spin–orbit": -0.15}, "dissociation_energy_of_CoClBr2⁻_into_these_in_ωB97M-V_eV": 3.05}, {"dissociative attachment": "e⁻ + CoClBr2 → CoClBr + Br⁻", "eV": {"ωB97M-V": -2.23, "PBE0-D3(BJ)": -1.81, "r²SCAN-D4": -1.26, "B2GP-PLYP-D3(BJ)": -2.01, "CCSD(T)": -1.94}, "agreement": "They agree on its sign, and span 0.97 eV (43% of ωB97M-V's).", "of_which_eV": {"zero-point": -0.03, "spin–orbit": 0.01}, "dissociation_energy_of_CoClBr2⁻_into_these_in_ωB97M-V_eV": 2.42}, {"ion pair": "e⁻ + CoClBr2 → CoClBr⁺ + Br⁻ + e⁻", "eV": {"ωB97M-V": 8.38, "PBE0-D3(BJ)": 8.36, "r²SCAN-D4": 8.47, "B2GP-PLYP-D3(BJ)": 8.7, "CCSD(T)": 8.58}, "agreement": "They agree on its sign, and span 0.34 eV (4% of ωB97M-V's).", "of_which_eV": {"zero-point": -0.03, "spin–orbit": -0.01}}]}], "notes": ["In ωB97M-V the lowest dissociative ionisation here is e⁻ + CoClBr2 → CoClBr⁺ + Br + 2 e⁻, at 11.61 eV. Another is lower in B2GP-PLYP-D3(BJ).", "In ωB97M-V the lowest dissociative attachment here is e⁻ + CoClBr2 → CoClBr + Br⁻, at -2.23 eV. It's the lowest in the other methods too."]}, "structures": [{"species": "CoClBr2", "spin": "quintet", "⟨S²⟩_in_ωB97M-V": 6.02, "spins_relaxed": ["singlet", "triplet", "quintet"], "electronic_energies_of_other_low_spins_over_this_one_eV": {"triplet": {"ωB97M-V": 0.26, "PBE0-D3(BJ)": 0.5, "r²SCAN-D4": 0.99, "B2GP-PLYP-D3(BJ)": 0.47, "note": "This is a mixture of spins (⟨S²⟩ is 2.91 in ωB97M-V), so the pure triplet's gap may differ much."}}, "starts_relaxed": {"by the learned potential": 42, "by DFT": 17}, "in_ωB97X-D3(BJ)": {"parts": [{"part": "Co", "count": 1, "Hirshfeld_charge_e": 0.34, "Hirshfeld_spin": 2.87}, {"part": "Cl", "count": 1, "distances_Å": {"Co–Cl": 2.084}, "Hirshfeld_charge_e": -0.14, "Hirshfeld_spin": 0.35}, {"part": "Br", "count": 2, "distances_Å": {"Co–Br": 2.222}, "Hirshfeld_charge_e": -0.1, "Hirshfeld_spin": 0.39}], "angles_degrees": {"Br–Co–Br": [119], "Br–Co–Cl": [121]}, "zero_point_energy_eV": 0.084, "harmonic_wavenumbers_cm⁻¹": "74 91 94 264 367 458", "atoms_Å": "Co 0.000 0.000 0.000; Cl -0.616 -1.874 -0.671; Br -0.799 1.857 -0.921; Br 1.467 0.181 1.659"}}, {"species": "CoClBr2⁺", "spin": "quartet", "⟨S²⟩_in_ωB97M-V": 3.76, "spins_relaxed": ["doublet", "quartet", "sextet"], "starts_relaxed": {"by the learned potential": 60, "by DFT": 19}, "in_ωB97X-D3(BJ)": {"parts": [{"part": "Co", "count": 1, "Hirshfeld_charge_e": 0.52, "Hirshfeld_spin": 2.7}, {"part": "Cl", "count": 1, "distances_Å": {"Co–Cl": 2.064}, "Hirshfeld_charge_e": -0.11, "Hirshfeld_spin": 0.21}, {"part": "Br", "count": 2, "distances_Å": {"Co–Br": 2.548}, "Hirshfeld_charge_e": 0.3, "Hirshfeld_spin": 0.05}], "angles_degrees": {"Br–Co–Br": [54], "Br–Co–Cl": [153, 154]}, "zero_point_energy_eV": 0.073, "harmonic_wavenumbers_cm⁻¹": "24i 69 111 165 339 494", "atoms_Å": "Co 0.000 0.000 0.000; Cl -0.702 -1.820 -0.677; Br 0.301 2.526 -0.143; Br 1.255 1.470 1.664"}}, {"species": "CoClBr2⁻", "spin": "quartet", "⟨S²⟩_in_ωB97M-V": 3.76, "spins_relaxed": ["doublet", "quartet"], "starts_relaxed": {"by the learned potential": 28, "by DFT": 9}, "in_ωB97X-D3(BJ)": {"parts": [{"part": "Co", "count": 1, "Hirshfeld_charge_e": 0.23, "Hirshfeld_spin": 2.69}, {"part": "Cl", "count": 1, "distances_Å": {"Co–Cl": 2.213}, "Hirshfeld_charge_e": -0.41, "Hirshfeld_spin": 0.11}, {"part": "Br", "count": 2, "distances_Å": {"Co–Br": 2.361}, "Hirshfeld_charge_e": -0.41, "Hirshfeld_spin": 0.1}], "angles_degrees": {"Br–Co–Br": [119], "Br–Co–Cl": [120]}, "zero_point_energy_eV": 0.068, "harmonic_wavenumbers_cm⁻¹": "64 78 96 211 294 362", "atoms_Å": "Co 0.000 0.000 0.000; Cl -0.741 -1.986 -0.634; Br -0.949 1.961 -0.911; Br 1.494 0.171 1.820"}}], "notes_on_the_results": {"doubts": ["ωB97M-V is 0.37 eV from CCSD(T) for e⁻ + CoClBr2 → CoClBr⁻ + Br (and over 0.35 eV for the adiabatic ionisation energy), so the main value is unsure.", "CCSD(T) is unsure, since its triples move it by 0.67 eV for e⁻ + CoClBr2 → CoBr2 + Cl⁺ + 2 e⁻ (and over 0.6 eV for 3 more thresholds).", "In ωB97M-V, CoClBr2⁺ slid away from the electronic state that it started in.", "The triplet of CoBr2⁺ lies too close to its quintet to be sure of its spin.", "The lowest state of CoClBr2⁻ at the neutral's structure differs from the neutral's by more than one electron's orbital, so a spectrum's first strong band may be another's.", "The lowest state of CoClBr2 at the anion's structure differs from the anion's by more than one electron's orbital, so a spectrum's first strong band may be another's.", "In r²SCAN-D4 the adiabatic ionisation energy is above the vertical one, by up to 0.14 eV in electronic energy, which a method's own lowest structures and states couldn't give. These are single points on ωB97X-D3(BJ)'s, so at least one of the two values is poor there."]}, "run_times": ["search over shapes, conformers and spins, with the learned potential OrbMol-v2, 2 runs (3 to 4 atoms): 13 to 15 s each on 4 vCPUs (AMD EPYC).", "ωB97X-D3(BJ) relaxations of a neutral species, with its vibrations, and its single points in four functionals and with spin–orbit coupling, and its ions at that structure, its Hartree–Fock orbitals and its dipole in small fields, in PySCF, 5 runs (1 to 4 atoms): 18 to 3,365 s each on 4 vCPUs (AMD EPYC).", "CCSD(T) in a quadruple-zeta basis, in PySCF, 6 runs (4 atoms): 772 to 1,490 s each on 16 vCPUs (AMD EPYC, Intel Xeon).", "search over the ions' shapes, conformers and spins, with the learned potential OrbMol-v2, 3 runs (3 to 4 atoms): 17 to 38 s each on 4 vCPUs (AMD EPYC).", "ωB97X-D3(BJ) relaxations of a cation, with its vibrations, and its single points in four functionals and with spin–orbit coupling, in PySCF, 5 runs (1 to 4 atoms): 14 to 3,287 s each on 4 vCPUs (AMD EPYC).", "ωB97X-D3(BJ) relaxations of an anion, with its vibrations, and its single points in four functionals and with spin–orbit coupling, in PySCF, 5 runs (1 to 4 atoms): 13 to 1,616 s each on 4 vCPUs (AMD EPYC).", "ωB97X-D3(BJ) relaxations of a neutral species, with a single point in ωB97M-V, in PySCF (4 atoms): 94 s on 4 vCPUs (AMD EPYC).", "CCSD(T) in a quadruple-zeta basis, in PySCF, 12 runs (3 atoms): 261 to 609 s each on 8 vCPUs (AMD EPYC, Intel Xeon).", "CCSD(T) in a quadruple-zeta basis, in PySCF, 6 runs (1 atoms): 6 to 16 s each on 4 vCPUs (AMD EPYC)."]}